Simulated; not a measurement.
{"series": "AlN with 2 Zn on cation sites and 2 X on cation sites, in a cell of 48 formula units, stress-free", "what_changes": "the element X", "about": "These values are gathered from the members' own records, and the series may have further members that aren't given here. A pair of members is compared in the methods that have both. The methods disagree on it if two put it in opposite orders, each by more than any stated margin, and it's otherwise too close to tell if one is within that margin. Signs are counted likewise. A percentage is null where the mean size is within the margin. Agreement between methods doesn't show that they're right.", "quantities": [{"quantity": "the rock salt phase's energy over the wurtzite phase's, in meV per formula unit", "methods_and_checks": ["DFT, from structures that the learned potential PET-MAD proposed. Each semilocal functional has its own relaxations, and any other method is a single point on those of r²SCAN+rVV10. Rock salt's cations are always quasi-random. The nearest checks against measurements follow, for r²SCAN+rVV10. The dopant's share past which rock salt is lower than wurtzite, against where it first appears in films: 33% off on 4 values (mark 25%). This missed our marks. It's 49% against 35 to 40% in AlScN, 37% against 58% in ZnMgO, and 19% against 30% in AlCrN."], "members": [{"member": "Ti", "r²SCAN+rVV10": 298.6, "r²SCAN": 341.2, "PBEsol": 210.6, "LDA": 196.0, "HSE06": 292.8}, {"member": "Zr", "r²SCAN+rVV10": 314.3, "r²SCAN": 356.6, "PBEsol": 222.9, "LDA": 211.1, "HSE06": 305.3}, {"member": "Hf", "r²SCAN+rVV10": 308.5, "r²SCAN": 351.2, "PBEsol": 219.7, "LDA": 207.7, "HSE06": 301.6}, {"member": "Si", "r²SCAN+rVV10": 361.6, "r²SCAN": 403.5, "PBEsol": 267.1, "LDA": 254.8, "HSE06": 352.0}, {"member": "Ge", "r²SCAN+rVV10": 367.0, "r²SCAN": 409.4, "PBEsol": 276.5, "LDA": 265.2, "HSE06": 361.2}, {"member": "Sn", "r²SCAN+rVV10": 360.7, "r²SCAN": 403.2, "PBEsol": 274.6, "LDA": 264.4, "HSE06": 356.2}], "agreement": {"margin": 2.0, "all methods": {"on_each_member's_sign": {"agree": 6, "disagree": 0}, "on_each_pair's_order": {"agree": 13, "disagree": 0, "too_close_to_tell": 2}}, "r²SCAN against r²SCAN+rVV10": {"on_each_member's_sign": {"agree": 6, "disagree": 0}, "on_each_pair's_order": {"agree": 14, "disagree": 0, "too_close_to_tell": 1}, "mean_difference": 42.4, "mean_absolute_difference_as_percent_of_the_mean_size": 12.7, "mean_absolute_difference_in_changes_between_members_as_percent_of_their_mean_size": 0.9}, "PBEsol against r²SCAN+rVV10": {"on_each_member's_sign": {"agree": 6, "disagree": 0}, "on_each_pair's_order": {"agree": 13, "disagree": 0, "too_close_to_tell": 2}, "mean_difference": -89.9, "mean_absolute_difference_as_percent_of_the_mean_size": 26.8, "mean_absolute_difference_in_changes_between_members_as_percent_of_their_mean_size": 9.8}, "LDA against r²SCAN+rVV10": {"on_each_member's_sign": {"agree": 6, "disagree": 0}, "on_each_pair's_order": {"agree": 13, "disagree": 0, "too_close_to_tell": 2}, "mean_difference": -102.0, "mean_absolute_difference_as_percent_of_the_mean_size": 30.4, "mean_absolute_difference_in_changes_between_members_as_percent_of_their_mean_size": 11.0}, "HSE06 against r²SCAN+rVV10": {"on_each_member's_sign": {"agree": 6, "disagree": 0}, "on_each_pair's_order": {"agree": 14, "disagree": 0, "too_close_to_tell": 1}, "mean_difference": -6.93, "mean_absolute_difference_as_percent_of_the_mean_size": 2.1, "mean_absolute_difference_in_changes_between_members_as_percent_of_their_mean_size": 6.6}}}, {"quantity": "the wurtzite phase's gap, in eV", "methods_and_checks": ["DFT, from structures that the learned potential PET-MAD proposed. Each semilocal functional has its own relaxations, and any other method is a single point on those of r²SCAN+rVV10. The gap counts a defect's level. The nearest checks against measurements follow. The HSE06 gap, against AlScN, AlBN, AlYN and ZnMgO films: 12% off on 13 values (mark 10%); the changes are 39% off; 7 of 8 go the right way. This missed our marks."], "members": [{"member": "Ti", "r²SCAN+rVV10": 3.1, "r²SCAN": 3.1, "PBEsol": 2.74, "LDA": 2.74, "HSE06": 4.22}, {"member": "Zr", "r²SCAN+rVV10": 3.95, "r²SCAN": 3.97, "PBEsol": 3.47, "LDA": 3.47, "HSE06": 4.84}, {"member": "Hf", "r²SCAN+rVV10": 4.21, "r²SCAN": 4.22, "PBEsol": 3.54, "LDA": 3.74, "HSE06": 5.0}, {"member": "Si", "r²SCAN+rVV10": 4.36, "r²SCAN": 4.37, "PBEsol": 3.67, "LDA": 3.95, "HSE06": 5.18}, {"member": "Ge", "r²SCAN+rVV10": 4.11, "r²SCAN": 4.11, "PBEsol": 3.44, "LDA": 3.7, "HSE06": 4.95}, {"member": "Sn", "r²SCAN+rVV10": 3.66, "r²SCAN": 3.66, "PBEsol": 3.05, "LDA": 3.24, "HSE06": 4.53}], "agreement": {"margin": 0.03, "all methods": {"on_each_member's_sign": {"agree": 6, "disagree": 0}, "on_each_pair's_order": {"agree": 14, "disagree": 0, "too_close_to_tell": 1}}, "r²SCAN against r²SCAN+rVV10": {"on_each_member's_sign": {"agree": 6, "disagree": 0}, "on_each_pair's_order": {"agree": 15, "disagree": 0}, "mean_difference": 0.00667, "mean_absolute_difference_as_percent_of_the_mean_size": 0.2, "mean_absolute_difference_in_changes_between_members_as_percent_of_their_mean_size": 1.7}, "PBEsol against r²SCAN+rVV10": {"on_each_member's_sign": {"agree": 6, "disagree": 0}, "on_each_pair's_order": {"agree": 14, "disagree": 0, "too_close_to_tell": 1}, "mean_difference": -0.58, "mean_absolute_difference_as_percent_of_the_mean_size": 14.9, "mean_absolute_difference_in_changes_between_members_as_percent_of_their_mean_size": 28.1}, "LDA against r²SCAN+rVV10": {"on_each_member's_sign": {"agree": 6, "disagree": 0}, "on_each_pair's_order": {"agree": 15, "disagree": 0}, "mean_difference": -0.425, "mean_absolute_difference_as_percent_of_the_mean_size": 10.9, "mean_absolute_difference_in_changes_between_members_as_percent_of_their_mean_size": 9.7}, "HSE06 against r²SCAN+rVV10": {"on_each_member's_sign": {"agree": 6, "disagree": 0}, "on_each_pair's_order": {"agree": 15, "disagree": 0}, "mean_difference": 0.888, "mean_absolute_difference_as_percent_of_the_mean_size": 22.8, "mean_absolute_difference_in_changes_between_members_as_percent_of_their_mean_size": 23.3}}}, {"quantity": "the barrier to uniform reversal by the layered hexagonal structure, in meV per formula unit", "methods_and_checks": ["DFT, from structures that the learned potential PET-MAD proposed. Each semilocal functional has its own relaxations, and any other method is a single point on those of r²SCAN+rVV10. A barrier is its top over the starting state, so it leaves out the larger climb from any lower structure on the way. Barriers have no measured values. The nearest checks against measurements follow, for r²SCAN+rVV10. The steepest slope of a uniform reversal's energy against its polarisation, in stress-free cells, against alloy films' coercive fields: 4.0 times as large on 9 values (mark 50%). This missed our marks. In clamped AlScN it's 6 times. Films switch by nuclei and moving walls. That slope's relative changes, against those of coercive fields: the changes are 39% off; 12 of 14 go the right way. This met our marks."], "members": [{"member": "Ti", "r²SCAN+rVV10": 205.3, "r²SCAN": 214.4, "PBEsol": 174.0, "LDA": 172.4, "HSE06": 203.6}, {"member": "Zr", "r²SCAN+rVV10": 208.8, "r²SCAN": 217.8, "PBEsol": 175.6, "LDA": 174.9, "HSE06": 205.0}, {"member": "Hf", "r²SCAN+rVV10": 207.9, "r²SCAN": 217.0, "PBEsol": 176.1, "LDA": 175.2, "HSE06": 205.1}, {"member": "Si", "r²SCAN+rVV10": 252.5, "r²SCAN": 261.7, "PBEsol": 218.2, "LDA": 218.0, "HSE06": 249.7}, {"member": "Ge", "r²SCAN+rVV10": 255.2, "r²SCAN": 264.4, "PBEsol": 222.0, "LDA": 222.3, "HSE06": 252.9}, {"member": "Sn", "r²SCAN+rVV10": 248.9, "r²SCAN": 258.0, "PBEsol": 217.8, "LDA": 218.4, "HSE06": 247.0}], "agreement": {"margin": 2.0, "all methods": {"on_each_member's_sign": {"agree": 6, "disagree": 0}, "on_each_pair's_order": {"agree": 11, "disagree": 0, "too_close_to_tell": 4}}, "r²SCAN against r²SCAN+rVV10": {"on_each_member's_sign": {"agree": 6, "disagree": 0}, "on_each_pair's_order": {"agree": 14, "disagree": 0, "too_close_to_tell": 1}, "mean_difference": 9.12, "mean_absolute_difference_as_percent_of_the_mean_size": 4.0, "mean_absolute_difference_in_changes_between_members_as_percent_of_their_mean_size": 0.3}, "PBEsol against r²SCAN+rVV10": {"on_each_member's_sign": {"agree": 6, "disagree": 0}, "on_each_pair's_order": {"agree": 12, "disagree": 0, "too_close_to_tell": 3}, "mean_difference": -32.5, "mean_absolute_difference_as_percent_of_the_mean_size": 14.1, "mean_absolute_difference_in_changes_between_members_as_percent_of_their_mean_size": 5.5}, "LDA against r²SCAN+rVV10": {"on_each_member's_sign": {"agree": 6, "disagree": 0}, "on_each_pair's_order": {"agree": 13, "disagree": 0, "too_close_to_tell": 2}, "mean_difference": -32.9, "mean_absolute_difference_as_percent_of_the_mean_size": 14.3, "mean_absolute_difference_in_changes_between_members_as_percent_of_their_mean_size": 5.6}, "HSE06 against r²SCAN+rVV10": {"on_each_member's_sign": {"agree": 6, "disagree": 0}, "on_each_pair's_order": {"agree": 12, "disagree": 0, "too_close_to_tell": 3}, "mean_difference": -2.55, "mean_absolute_difference_as_percent_of_the_mean_size": 1.1, "mean_absolute_difference_in_changes_between_members_as_percent_of_their_mean_size": 3.2}}}, {"quantity": "the barrier on the lowest free path found, in meV per formula unit", "methods_and_checks": ["DFT, from structures that the learned potential PET-MAD proposed. Each semilocal functional has its own relaxations, and any other method is a single point on those of r²SCAN+rVV10. A barrier is its top over the starting state, so it leaves out the larger climb from any lower structure on the way. On a free path the rows of atoms needn't reverse in step, so its barrier depends on the cell's size. The main method is r²SCAN+rVV10. The other methods have only the saddle that is highest in the main one. Barriers have no measured values. The nearest checks against measurements follow, for r²SCAN+rVV10. The steepest slope of a uniform reversal's energy against its polarisation, in stress-free cells, against alloy films' coercive fields: 4.0 times as large on 9 values (mark 50%). This missed our marks. In clamped AlScN it's 6 times. Films switch by nuclei and moving walls. That slope's relative changes, against those of coercive fields: the changes are 39% off; 12 of 14 go the right way. This met our marks."], "members": [{"member": "Ti", "r²SCAN+rVV10": 87.7, "r²SCAN": 84.2, "PBEsol": 85.1, "LDA": 88.7, "HSE06": 84.4}, {"member": "Zr", "r²SCAN+rVV10": 84.2, "r²SCAN": 80.6, "PBEsol": 82.5, "LDA": 85.9, "HSE06": 81.2}, {"member": "Hf", "r²SCAN+rVV10": 84.7, "r²SCAN": 81.0, "PBEsol": 82.8, "LDA": 86.3, "HSE06": 81.5}, {"member": "Si", "r²SCAN+rVV10": 92.3, "r²SCAN": 88.6, "PBEsol": 90.2, "LDA": 93.6, "HSE06": 89.1}, {"member": "Ge", "r²SCAN+rVV10": 94.1, "r²SCAN": 90.3, "PBEsol": 91.2, "LDA": 94.9, "HSE06": 90.1}, {"member": "Sn", "r²SCAN+rVV10": 91.2, "r²SCAN": 87.3, "PBEsol": 88.9, "LDA": 92.7, "HSE06": 87.2}], "agreement": {"margin": 2.0, "all methods": {"on_each_member's_sign": {"agree": 6, "disagree": 0}, "on_each_pair's_order": {"agree": 12, "disagree": 0, "too_close_to_tell": 3}}, "r²SCAN against r²SCAN+rVV10": {"on_each_member's_sign": {"agree": 6, "disagree": 0}, "on_each_pair's_order": {"agree": 12, "disagree": 0, "too_close_to_tell": 3}, "mean_difference": -3.7, "mean_absolute_difference_as_percent_of_the_mean_size": 4.2, "mean_absolute_difference_in_changes_between_members_as_percent_of_their_mean_size": 3.4}, "PBEsol against r²SCAN+rVV10": {"on_each_member's_sign": {"agree": 6, "disagree": 0}, "on_each_pair's_order": {"agree": 12, "disagree": 0, "too_close_to_tell": 3}, "mean_difference": -2.25, "mean_absolute_difference_as_percent_of_the_mean_size": 2.5, "mean_absolute_difference_in_changes_between_members_as_percent_of_their_mean_size": 10.9}, "LDA against r²SCAN+rVV10": {"on_each_member's_sign": {"agree": 6, "disagree": 0}, "on_each_pair's_order": {"agree": 12, "disagree": 0, "too_close_to_tell": 3}, "mean_difference": 1.32, "mean_absolute_difference_as_percent_of_the_mean_size": 1.5, "mean_absolute_difference_in_changes_between_members_as_percent_of_their_mean_size": 8.6}, "HSE06 against r²SCAN+rVV10": {"on_each_member's_sign": {"agree": 6, "disagree": 0}, "on_each_pair's_order": {"agree": 12, "disagree": 0, "too_close_to_tell": 3}, "mean_difference": -3.45, "mean_absolute_difference_as_percent_of_the_mean_size": 3.9, "mean_absolute_difference_in_changes_between_members_as_percent_of_their_mean_size": 9.9}}}, {"quantity": "the polarisation that reverses by the layered hexagonal structure, in μC/cm²", "methods_and_checks": ["DFT, from structures that the learned potential PET-MAD proposed. Each semilocal functional has its own relaxations, and any other method is a single point on those of r²SCAN+rVV10. The nearest checks against measurements follow, for r²SCAN+rVV10. The polarisation, against the remanent one of AlScN, AlBN, AlYN, AlGdN, GaScN and ZnMgO films: 7% off on 15 values (mark 10%); the changes are 37% off; 6 of 6 go the right way. This met our marks."], "members": [{"member": "Ti", "r²SCAN+rVV10": 133.3, "r²SCAN": 133.1, "PBEsol": 132.2, "LDA": 134.4}, {"member": "Zr", "r²SCAN+rVV10": 131.1, "r²SCAN": 130.9, "PBEsol": 130.0, "LDA": 132.1}, {"member": "Hf", "r²SCAN+rVV10": 131.5, "r²SCAN": 131.3, "PBEsol": 130.5, "LDA": 132.6}, {"member": "Si", "r²SCAN+rVV10": 135.9, "r²SCAN": 135.6, "PBEsol": 134.8, "LDA": 137.1}, {"member": "Ge", "r²SCAN+rVV10": 135.4, "r²SCAN": 135.1, "PBEsol": 134.3, "LDA": 136.6}, {"member": "Sn", "r²SCAN+rVV10": 133.7, "r²SCAN": 133.4, "PBEsol": 132.7, "LDA": 134.9}], "agreement": {"margin": 0.3, "all methods": {"on_each_member's_sign": {"agree": 6, "disagree": 0}, "on_each_pair's_order": {"agree": 14, "disagree": 0, "too_close_to_tell": 1}}, "r²SCAN against r²SCAN+rVV10": {"on_each_member's_sign": {"agree": 6, "disagree": 0}, "on_each_pair's_order": {"agree": 14, "disagree": 0, "too_close_to_tell": 1}, "mean_difference": -0.25, "mean_absolute_difference_as_percent_of_the_mean_size": 0.2, "mean_absolute_difference_in_changes_between_members_as_percent_of_their_mean_size": 2.5}, "PBEsol against r²SCAN+rVV10": {"on_each_member's_sign": {"agree": 6, "disagree": 0}, "on_each_pair's_order": {"agree": 15, "disagree": 0}, "mean_difference": -1.07, "mean_absolute_difference_as_percent_of_the_mean_size": 0.8, "mean_absolute_difference_in_changes_between_members_as_percent_of_their_mean_size": 2.2}, "LDA against r²SCAN+rVV10": {"on_each_member's_sign": {"agree": 6, "disagree": 0}, "on_each_pair's_order": {"agree": 15, "disagree": 0}, "mean_difference": 1.13, "mean_absolute_difference_as_percent_of_the_mean_size": 0.8, "mean_absolute_difference_in_changes_between_members_as_percent_of_their_mean_size": 3.9}}}]}